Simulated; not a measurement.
{"material": "amorphous La₄₉Hf₂₆Ba₂₅ oxynitride with 13% N", "nominal_atomic_percent": {"Ba": 10.36, "Hf": 10.77, "La": 20.31, "N": 7.61, "O": 50.95}, "how_its_cells_were_made": "The learned potential PET-MAD-S 1.6 cooled 6 melts of about 99 atoms (starting temperature 4400 to 4500 K) at 96 to 99 K/ps, with its pressure corrected to DFT's, to 45% of their starting temperature, and then to 300 K in a few ps. VASP, in r²SCAN+rVV10 without spin, then relaxed each glass's atoms and volume at 0 K. Springs kept the hot anions from pairing. So fast a quench leaves more disorder than a real glass has, and the composition may really crystallise or unmix.", "cell": "Number 5 of 6. One cell's values scatter about the glass's.", "atoms_in_the_cell": {"Ba": 10, "Hf": 11, "La": 20, "N": 8, "O": 50}, "structure": {"method": "A learned potential's quench, last relaxed in r²SCAN+rVV10 by our DFT code.", "cubic_cell_side_angstrom": 12.0, "positions_angstrom": {"Ba": [[5.47, 5.18, 5.97], [11.47, 3.73, 9.71], [1.03, 5.78, 0.95], [4.43, 8.07, 7.41], [8.17, 9.48, 1.05], [7.32, 3.7, 9.97], [10.46, 6.48, 3.26], [8.87, 0.12, 10.14], [2.71, 11.28, 7.54], [0.67, 5.89, 6.73]], "Hf": [[7.67, 7.72, 4.66], [3.35, 5.0, 9.18], [4.31, 1.76, 10.17], [2.65, 4.83, 3.92], [11.41, 9.89, 8.13], [5.3, 10.84, 9.92], [5.45, 7.53, 2.65], [8.08, 1.53, 3.86], [9.93, 6.43, 11.53], [7.39, 9.88, 7.86], [4.97, 1.83, 4.28]], "La": [[6.51, 1.08, 7.2], [2.53, 2.67, 6.59], [4.36, 4.62, 0.8], [1.36, 7.73, 10.04], [9.56, 10.42, 5.27], [0.02, 9.68, 1.33], [6.21, 7.28, 10.54], [10.41, 1.39, 1.13], [1.54, 11.58, 4.37], [9.22, 7.07, 8.13], [5.36, 10.29, 4.62], [8.76, 3.98, 6.06], [6.44, 1.06, 0.77], [2.37, 8.07, 4.09], [10.57, 1.13, 7.16], [11.6, 2.62, 4.38], [0.86, 11.89, 10.63], [7.87, 4.35, 1.86], [2.3, 1.55, 1.39], [3.69, 9.67, 0.54]], "N": [[8.62, 6.36, 5.88], [9.23, 3.27, 3.62], [4.0, 3.53, 4.7], [4.34, 2.35, 0.09], [11.15, 11.8, 8.97], [5.49, 10.71, 7.81], [3.38, 0.03, 9.98], [0.86, 1.2, 5.91]], "O": [[2.32, 3.83, 2.11], [8.39, 2.22, 11.98], [2.99, 6.22, 5.49], [1.65, 4.1, 8.4], [10.67, 11.34, 0.17], [5.57, 7.59, 4.89], [4.42, 9.03, 10.19], [6.46, 5.03, 0.03], [7.43, 9.43, 5.78], [11.77, 6.1, 10.76], [3.91, 6.14, 2.73], [7.02, 7.91, 8.29], [9.31, 8.64, 3.84], [1.25, 3.99, 5.09], [7.28, 10.22, 9.9], [1.82, 11.2, 0.76], [8.46, 2.44, 7.97], [8.41, 0.4, 2.23], [3.71, 0.65, 3.19], [4.2, 3.1, 8.67], [10.64, 7.79, 0.92], [4.03, 9.07, 2.81], [1.16, 9.88, 9.25], [8.33, 11.67, 7.34], [9.65, 0.78, 4.96], [9.88, 5.07, 0.95], [9.48, 9.38, 7.74], [3.01, 5.4, 11.06], [0.3, 1.96, 11.71], [5.46, 7.82, 0.7], [5.21, 5.71, 8.84], [4.26, 1.04, 6.05], [0.31, 1.05, 2.77], [7.21, 6.39, 3.01], [2.57, 6.68, 8.42], [6.71, 9.12, 3.06], [0.62, 9.62, 3.51], [6.8, 2.72, 5.43], [6.39, 2.42, 2.72], [1.7, 8.3, 0.36], [9.3, 5.33, 9.8], [6.56, 0.29, 4.63], [3.13, 9.82, 5.49], [11.56, 7.8, 8.35], [8.4, 7.66, 11.12], [0.97, 6.26, 3.48], [10.88, 3.56, 6.69], [11.72, 10.48, 6.31], [5.65, 11.01, 0.06], [6.13, 1.0, 9.94]]}}, "density": {"method": "The volume that VASP's r²SCAN+rVV10 gave after the learned potential's quench.", "known_error": "It was 4% from the measured density (root mean square) in 45 oxide glasses and dense films.", "g_per_cm3": 6.75}, "thermal_conductivity": {"method": "Calculated by the harmonic theory of Allen and Feldman, in r²SCAN+rVV10 without spin, by our plane-wave PAW DFT code. That relaxed the cell's atoms again at its volume, to 0.003 eV/Å, and found its force constants by perturbation theory, at 500 eV and Γ. They were interpolated to 4×4×4 wavevectors, with the long-ranged forces of the Born charges. A mode's diffusivity sums its couplings to the others by the heat flux, and we gave that sum's delta function a Gaussian's standard deviation of 0.8 meV, which is four spacings of the lower half of the modes. The modes have Bose–Einstein statistics, and the structure is frozen at every temperature. Anharmonicity, the long free paths of sound waves, any electrons' heat and a film's interfaces are left out.", "known_error": "It usually reads low, and it failed its check on films. For about 55 bulk oxide glasses at room temperature, it gave a median 0.8 of the measured value, and 0.65 to 1.1 for eight in ten. About a quarter of those were measured as diffusivities, which we multiplied by our own heat capacities. For 19 oxide and nitride films the median was 0.8 too, but that range was 0.5 to 1.6, and it predicted the changes between one laboratory's films no better than assuming none. In–Zn and In–Ga–Zn oxides read 0.45 to 0.75, and no oxide of Hf or Zr could be checked. Other temperatures are nearly unchecked, and the cold values can be much lower still, as Si₃N₄'s was at 100 K.", "cautions": ["Some of these results are doubtful; see the notes after them."], "at_300_k_w_per_m_k": 0.645, "along_x_y_and_z_at_300_k_w_per_m_k": [0.646, 0.668, 0.622], "by_temperature_w_per_m_k": {"100 K": 0.387, "150 K": 0.494, "200 K": 0.566, "250 K": 0.613, "300 K": 0.645, "400 K": 0.683, "500 K": 0.703, "600 K": 0.714}, "notes_on_the_results": {"cautions": ["In this cell, the Bragg reflections are near or over our limit for a glass, so there may be some crystalline order.", "In this cell, some interpolated modes away from Γ are imaginary, and are left out."]}}, "dielectric_response": {"method": "Perturbation theory in r²SCAN+rVV10 by our DFT code, on a shifted 2×2×2 mesh, with the ions' part from the harmonic modes at Γ. One soft mode can dominate that part in a cell.", "known_error": "These weren't themselves checked against measurements. In 356 oxide cells both constants were a median 2% above those of a method in VASP, whose static constant erred by about 25% against measured oxides. That one was 1.6 to 1.8 times too high for five of nine films with much La or Zr, and only 0.4 to 0.6 of the four highest measured constants, those of Nb₂O₅, SrTa₂O₆, LaLuO₃ and a bismuth borate.", "electronic_dielectric_constant": 4.41, "static_dielectric_constant": 22.7, "mean_born_charges_e": {"Ba": 2.74, "Hf": 4.33, "La": 4.01, "N": -3.18, "O": -2.6}}, "run_times": ["r²SCAN+rVV10 relaxation, perturbation theory with a field and Allen–Feldman sums in our DFT code (99 atoms): 935 s on 16 vCPUs (AMD EPYC)."]}